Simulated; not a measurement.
{"formula": "CsRbSnCl4", "space_group": "I4mm", "property": "Mössbauer parameters", "of": {"nucleus": "119Sn"}, "method": {"name": "r²SCAN+rVV10", "program": "dft", "known_error": "In our tests its isomer shifts missed 27 measured ones by 0.12 mm/s on average, and its splittings were typically a quarter off, and too large for tin(II)."}, "notes": ["The parameters are for atoms at rest. Velocities are for the γ ray of 23.87 keV. The splitting has the sign of eQVzz, for the excited level's tabulated quadrupole moment Q of −132 mb (Stone, IAEA, INDC(NDS)-0833, 2021).", "The isomer shift is against CaSnO₃ or SnO₂, from the density at the nucleus by a straight line that is fitted to the measured shifts of 27 sites. How well it ranks similar crystals hasn't been tested.", "Spin–orbit coupling is left out, which can move the gradients at and beside Sn. In our tests it moved some heavy elements' by next to nothing, and Bi's in Bi₂Se₃ by over half.", "The remaining notes are on the crystal's structure and ground state.", "The gap of a halide in r²SCAN+rVV10 is typically 25 to 35% too narrow, by our tests.", "With spin–orbit coupling a gap in r²SCAN+rVV10 is usually too narrow, so it needn't be nearer the real one than the gap without."], "structure": {"cell": {"a": 5.468, "c": 16.849}, "sites": [["Cs", "2a", 0, 0, 0], ["Rb", "2a", 0, 0, 0.2783], ["Sn", "2a", 0, 0, 0.641], ["Cl", "2a", 0, 0, 0.4679], ["Cl", "2a", 0, 0, 0.8014], ["Cl", "4b", 0, 0.5, 0.1481]], "relaxed_in": "r²SCAN+rVV10", "starting_structure": "a calculated one from the Alexandria database"}, "values": {"sites": {"Sn": {"isomer_shift_mm_per_s": 4.22, "quadrupole_splitting_mm_per_s": 0.1, "Vzz_1e21_V_per_m2": -1.18, "asymmetry": 0, "Vzz_axis": "along c (towards a neighbouring Cl)"}}}, "ground_state": {"method": "r²SCAN+rVV10", "program": "dft", "energy_above_hull_meV_per_atom": 55, "magnetic_order": "none"}, "notes_on_the_results": {"notes": ["By Löwdin's projections, Sn's valence shell holds 1.89 s and 1.43 p electrons, of which the p orbital along the axis of Vzz holds 0.48 electrons, and the two across it 0.47 each on average. These counts move charge from anions to cations, so they compare only between sites with like neighbours, and to about 0.03 electron. In our tests an imbalance of under 0.2 electron followed the gradient poorly. In a few test crystals an s electron was worth about +3.6 mm/s of shift, and a p electron −0.4."]}, "run_times": {"this_property": ["r²SCAN+rVV10 single point with electric field gradients (7 atoms, 147 k-points): 17 s on 4 vCPUs (Intel Xeon).", "r²SCAN+rVV10 single point (7 atoms, 147 k-points): 27 s on 4 vCPUs (Intel Xeon).", "Together these used 2.9 vCPU-minutes."]}}